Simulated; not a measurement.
{"formula": "Ta5Ge3", "space_group": "I4/mcm", "property": "a structure, formation energy and energy above competing phases from up to four learned potentials", "method": {"name": "a look by learned potentials, starting from the crystal as relaxed in r²SCAN", "program": "UPET 0.3.1; MACE 0.3.16; ASE 3.30", "run_in": "the learned potential PET-MAD", "as_run": ["Learned potentials relaxed the crystal again, with its symmetry kept, so the structure and all values here come from their relaxations and not from DFT's. They give no moments and no gap. This is PET-MAD's structure."], "in_general": "Up to four learned potentials, and not DFT, relax the crystal, its elements and its likeliest competing phases: PET-MAD 1.6 and PET-OMATPES, which learned r²SCAN, and PET-OMat and MACE-MPA-0, which learned PBE. The first that suits it gives the values. None has dispersion or tells magnetic orders apart. For nine in ten dense, nonmagnetic crystals, volume was within 1% of r²SCAN's, and energy above competing phases within 25 meV per atom. ASE relaxes each structure, and our own scripts compare their energies. A gas is taken as a solid, with a fixed correction to r²SCAN's gas in the potentials that learned that functional."}, "notes": ["potential | learned from | space group | volume (Å³ per atom) | formation energy (eV per atom) | height above the lowest mixture (meV per atom) | height above the formula's lowest other listed structure (meV per atom)", "Fixed settings of the potentials' relaxations of a crystal and its competing phases, unless a run says otherwise: BFGS moves the atoms and the cell together, in steps of up to 0.15 Å, until the forces are under 0.003 eV/Å or ten energies in a row lie within 0.04 meV per atom. It stops after 300 steps, or fewer in a cell of over 20 atoms, and has then settled only if its energy moved by under 2 meV per atom in the last fifth of those steps."], "structure": {"cell": {"a": 6.627, "c": 12.023}, "sites": [["Ta", "4c", 0, 0, 0], ["Ta", "16l", 0.1608, 0.6608, 0.1539], ["Ge", "4a", 0, 0, 0.25], ["Ge", "8h", 0.364, 0.864, 0]], "relaxed_in": "r²SCAN", "starting_structure": "a calculated one from the Materials Project"}, "values": {"volume_in_a_learned_potential_at_its_own_relaxed_structure_in_Å³_per_atom": 16.51, "formation_energy_in_a_learned_potential_at_its_own_relaxed_structures_in_eV_per_atom": -0.415, "energy_above_competing_phases_in_a_learned_potential_at_its_own_relaxed_structures_in_meV_per_atom": -56}, "notes_on_the_results": {"notes": ["Learned potentials relaxed the crystal again, with its symmetry kept, so the structure and all values here come from their relaxations and not from DFT's. They give no moments and no gap. This is PET-MAD's structure.", "Relaxed Ta₅Ge₃: space group I4/mcm, 16 atoms in the primitive cell, 16.51 Å³ per atom, 14.11 g/cm³", "{\"group\": \"I4/mcm\", \"cell\": {\"a\": 6.655, \"c\": 11.932}, \"sites\": [[\"Ta\", \"4c\", 0, 0, 0], [\"Ta\", \"16l\", 0.1609, 0.6609, 0.1537], [\"Ge\", \"4a\", 0, 0, 0.25], [\"Ge\", \"8h\", 0.3636, 0.8636, 0]]}", "Neighbours: Ta1 has 6 Ge (4 at 2.58 and 2 at 2.98 Å) and 8 Ta at 3.10 Å. Ta2 has 5 Ge (1 at 2.65, 2 at 2.70 and 2 at 2.75 Å) and 10 Ta (6 at 2.85 to 3.14 and 4 at 3.53 Å). Ge1 has 10 Ta (8 at 2.75 and 2 at 2.98 Å). Ge2 has 1 Ge at 2.57 Å and 8 Ta (2 at 2.58, 2 at 2.65 and 4 at 2.70 Å).", "PET-MAD | r²SCAN | I4/mcm | 16.51 | −0.415 | −56 | −15", "PET-OMATPES | r²SCAN | I4/mcm | 16.55 | −0.413 | −45 | −1", "PET-OMat | PBE | I4/mcm | 16.81 | −0.349 | −42 | 4", "MACE-MPA-0 | PBE | I4/mcm | 16.55 | −0.362 | −60 | −5", "Each potential's energies are on its own scale. It relaxed the elements too, and the listed phases that were likeliest to compete: 3 compounds of other formulas and one other structure of this formula. In PET-MAD the energy above these competing phases is −56 meV per atom, which is the height above the mixture.", "In PET-MAD and PET-OMATPES, the lowest mixture is 53% Ta₁₀Ge₇ (structure by analogy, space group P-31m) and 47% Ta₂Ge (from OQMD, space group Pnma), by atoms. In PET-OMat and MACE-MPA-0, it is 75% Ta₂Ge (from OQMD, space group Pnma) and 25% TaGe (from Alexandria, space group P2_13), by atoms. In each potential, the formula's lowest other listed structure is Ta₅Ge₃ (from the Materials Project, space group I4/mcm).", "Relaxing the crystal took 8 steps in PET-MAD, 8 steps in PET-OMATPES (from PET-MAD's result), 9 steps in PET-OMat and 5 steps in MACE-MPA-0."]}, "run_times": {"this_calculation": ["The learned potentials MACE-MPA-0, PET-MAD, PET-OMat and PET-OMATPES, relaxation in each, 9 runs: from 11 s (1 atom) to 34 s (12 atoms) on 4 vCPUs (AMD EPYC), summing to 4.1 min."]}}